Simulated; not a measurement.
{"formula": "BaAgTeF", "space_group": "P4/nmm", "property": "self-trapping of a carrier as a small polaron", "of": {"carrier": "electron"}, "method": {"name": "r²SCAN+rVV10 supercell at one k-point, searched from several distortions in PBEsol, with the carrier's self-interaction avoided by taking its energy from an orbital of the distorted, neutral cell and its forces from a run with a twentieth of it, and corrected for the cell's size", "program": "VASP 6.6.1, with our DFT code for the permittivities, and pydefect 0.10.1 for the correction", "known_error": "In 34 cases in oxides and halides, of which only three were free holes, it agreed with measurement on whether a carrier traps itself."}, "notes": ["A starting distortion around a single atom was calculated for Ba and Ag, and for no other element.", "The values leave out spin–orbit coupling.", "The remaining notes are on the crystal's structure and ground state.", "r²SCAN+rVV10 puts Cu's and Ag's filled d levels too high, so such a compound's gap is typically 0.6 to 1.1 eV too narrow, and can close.", "With spin–orbit coupling a gap in r²SCAN+rVV10 is usually too narrow, so it needn't be nearer the real one than the gap without."], "values": {"trapping_energy_eV": 0.0}, "structure": {"origin_choice": 2, "cell": {"a": 4.529, "c": 9.544}, "sites": [["Ag", "2a", 0.75, 0.25, 0], ["Ba", "2c", 0.25, 0.25, 0.3538], ["Te", "2c", 0.25, 0.25, 0.8129], ["F", "2b", 0.75, 0.25, 0.5]], "relaxed_in": "r²SCAN+rVV10", "starting_structure": "a calculated one from the Materials Project"}, "ground_state": {"method": "r²SCAN+rVV10", "program": "our DFT code", "energy_above_hull_meV_per_atom": 0, "magnetic_order": "none"}, "notes_on_the_results": {"notes": ["The supercell has 48 atoms, and its images lie 10.1 Å apart. In that cell, at one mean-value k-point, away from Γ, VASP relaxed three starting distortions with PBEsol, in which none bound the electron, and then the likeliest of them with r²SCAN+rVV10. In r²SCAN+rVV10, at that k-point, the undistorted cell's lowest empty orbital is 52% on Te, 25% on Ag and 18% on Ba, counting only what lies within spheres about the atoms, which would miss much of it if it is s-like.", "No self-trapped electron was found. Held on and around one Ag (one with 4 Te neighbours), it costs 0.20 eV more than a free electron at the conduction-band bottom, and is on the verge of spreading out. So the trapping energy is given as 0. A large polaron, wider than the cell, isn't ruled out."]}, "run_times": {"this_property": ["Our DFT code, r²SCAN single point, 2 runs (8 atoms): 11 s (75 k-points) and 11 s (192 k-points) on 4 vCPUs (AMD EPYC).", "Our DFT code, r²SCAN single point with band energies, 2 runs (8 atoms, 75 k-points): 9 s (bands at 3 k-points) and 17 s (bands at 58 k-points) on 4 vCPUs (AMD EPYC).", "Our DFT code, r²SCAN DFPT Γ-point phonons, permittivity and Born charges with their ground state (8 atoms, 72 k-points, further k-points of its own for the field's response): 36 s on 16 vCPUs (AMD EPYC).", "pydefect, finite-size charge corrections: 6 s on 4 vCPUs (AMD EPYC)."]}}